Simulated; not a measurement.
{"formula": "LaPd2F8", "space_group": "C2/m", "property": "magnetic ground state among collinear orders", "method": {"name": "r²SCAN", "program": "dft", "known_error": "On insulators without a U in our tests, it told rightly whether a magnet has a net moment or is an antiferromagnet in 124 of 135, missed measured ordered moments by 0.4 μB on average, and gave an order to 9 of 22 that really have none. Its competing phases and elements may have used any of our builds. Put on one zero, their energies agreed within 0.13 meV per atom in nine of ten, but about one magnetic run in fifty ended in another state."}, "notes": ["The moments are spins alone, and a site's is that within a sphere whose radius is about 0.4 of its atom's shortest bond."], "caution": "Some of these results are doubtful; see the notes after them.", "values": {"magnetic_order": "antiferromagnetic", "kind_of_order_is_decided_in_this_method": true, "net_moment_μB_per_formula_unit": 0.0, "site_moments_μB": {"Pd": [0.36, -0.36]}, "list_of_orders": [{"order": "the ground state's order (spins opposed in all of the Pd–Pd pairs at 3.40 Å and half at 5.02 Å)", "energy_meV_per_magnetic_atom": -1.5}, {"order": "spins opposed in all of the Pd–Pd pairs at 3.40 Å and none at 5.02 Å", "energy_meV_per_magnetic_atom": -1.5}, {"order": "spins opposed in all of the Pd–Pd pairs at 3.40 Å and all at 5.02 Å", "energy_meV_per_magnetic_atom": -1.5}, {"order": "spins opposed in none of the Pd–Pd pairs at 3.40 Å and half at 5.02 Å", "energy_meV_per_magnetic_atom": 0.0}, {"order": "parallel spins", "energy_meV_per_magnetic_atom": 0}]}, "structure": {"cell": {"a": 7.958, "b": 7.82, "c": 5.714, "beta": 113.01}, "sites": [["La", "2a", 0, 0, 0], ["Pd", "4i", 0.4296, 0, 0.7474], ["F", "4i", 0.1893, 0, 0.7595], ["F", "4i", 0.3319, 0, 0.2836], ["F", "8j", 0.0721, 0.2519, 0.2595]], "relaxed_in": "r²SCAN", "starting_structure": "a calculated one from the Alexandria database"}, "ground_state": {"method": "r²SCAN", "program": "dft", "energy_above_hull_meV_per_atom": 49}, "notes_on_the_results": {"notes": ["By their coarse meshes of k-points, the list's energies can be several meV off.", "The crystal's relaxation moved far from the starting structure.", "Spins are parallel out to 2.66 Å, and opposed in all of the Pd–Pd pairs at 3.42 Å. The spins form (1 1 −1) layers 1.6 to 2.8 Å apart, two up and two down.", "This is the lowest state found from 18 collinear starts. The list's distances and energies, per Pd, are from rougher runs with fewer k-points, on the structure relaxed from parallel spins. With the two compared states relaxed and with the full k-points, this state lies 1.9 meV per Pd below parallel spins. The list leaves out further states, from 0.0 up.", "Without a U, the gap in r²SCAN of a compound with moments on an open d shell can be several times too narrow."]}}